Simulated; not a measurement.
{"formula": "Sr2PdSn2O8", "space_group": "C2/m", "property": "refractive index and optical absorption", "method": {"name": "r²SCAN by independent particles, moved to HSE06's gap, without excitons, local fields, phonons or spin–orbit coupling", "program": "dft", "known_error": "In our tests on 54 crystals with direct gaps over 1.2 eV, it missed the refractive index measured below the gap by 3% on average, while Abbe numbers were about a quarter too high, and absorption near the edge was often only half the measured."}, "notes": ["If this gap lies between the filled and the empty d levels of Pd, excitations within that shell can absorb light far below it.", "The onsets share the error of HSE06's gap. We have no test on such crystals, and in our tests on nine compounds of Pd, Pt or Ir without moments, none an oxide, fluoride or chloride, HSE06 missed the measured gap by 0.3 eV on average, either way.", "Coordinates of k are in the reciprocal axes of the conventional cell.", "The remaining notes are on the crystal's structure and ground state.", "The gap of an oxide of Zn, Cd, In or tetravalent Sn in r²SCAN is often half the real one."], "values": {"refractive_index_at_long_wavelengths": 2.0, "electronic_permittivity": 4.0, "refractive_index_at_589_nm": 2.06, "refractive_index_at_589_nm_by_polarisation": {"nearly perpendicular to the bc plane": 1.97, "along b": 2.07, "at 6° from c": 2.15}, "birefringence_at_long_wavelengths": 0.151, "birefringence_at_589_nm": 0.184, "abbe_number": 21, "onset_of_direct_absorption_at_1_per_μm_eV": 3.92, "onset_above_band_gap_eV": 0.09, "onset_of_direct_absorption_at_10_per_μm_eV": 4.14, "direct_absorption_at_589_nm_per_μm": 0, "efficiency_of_an_ideal_solar_cell_0.5_μm_thick_by_direct_absorption_percent": 0.1}, "structure": {"cell": {"a": 11.816, "b": 6.421, "c": 5.283, "beta": 109.82}, "sites": [["Sr", "4i", 0.2807, 0, 0.8412], ["Pd", "2a", 0, 0, 0], ["Sn", "4h", 0, 0.2597, 0.5], ["O", "4i", 0.0944, 0, 0.3967], ["O", "4i", 0.3891, 0, 0.5224], ["O", "8j", 0.1002, 0.2134, 0.8951]], "relaxed_in": "r²SCAN", "starting_structure": "a guess, made by putting other elements into another crystal's structure, and relaxing or resizing it with learned potentials"}, "ground_state": {"method": "r²SCAN", "program": "dft", "energy_above_hull_meV_per_atom": 0, "magnetic_order": "none"}, "notes_on_the_results": {"notes": ["Every transition is moved up by 1.42 eV, which makes the least direct gap 3.86 eV, as in HSE06. The band gap in HSE06 is 3.83 eV, and without phonons nothing is absorbed between the two.", "The transition across r²SCAN's least direct gap, at the zone-boundary point k = (0, 0, 0.5), is forbidden or nearly so: its Kane energy 2|p|²/m is under 0.01 eV. The first transition at that point whose mean Kane energy is 1 eV or more lies 2.23 eV higher.", "Some polarisation reaches 1 per μm at 3.89 eV, and at 4.22 eV all of them do, a spread of 0.33 eV. The first polarisation lies nearly perpendicular to the ab plane and the last at 7° from a, 86° apart.", "Up to 11 eV, the mean ε₂, smoothed, has peaks of 0.96 at 4.2 eV, 5.7 at 5.1 eV, 4.2 at 6.3 eV and 2.6 at 9.4 eV."]}, "run_times": {"this_property": ["HSE06 single point with band energies (13 atoms, 48 k-points, bands at 4 k-points): 33 s on 16 vCPUs (AMD EPYC).", "r²SCAN single point with independent-particle optics, 2 runs (13 atoms, 100 k-points): 25 s (1 k-point for the optics, 35 empty bands) and 3.8 min (56 empty bands) on 4 vCPUs (AMD EPYC).", "Together these used 26 vCPU-minutes."]}}